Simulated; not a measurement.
{"formula": "Ta2Si", "space_group": "Pnma", "property": "surface energy and work function", "of": {"face": "(0 0 1)", "termination": "Ta, with Si at 0.23 Å beneath it as cut"}, "method": {"name": "r²SCAN on a slab", "program": "dft", "known_error": "In our r²SCAN tests, work functions were 0.2 eV too low on average and up to 0.7 (37 faces of 16 crystals), and five elements' mean surface energies within 21% of measurement; compounds' are untested."}, "notes": ["The surface stress is rough: in our test on one face of a metal, it went from 0.8 to 1.9 N/m with the mesh and the thickness.", "The cut breaks 25.6 Ta–Si (2.57 to 2.73 Å) and 25.6 Ta–Ta (3.07 to 3.34 Å) bonds per nm², for the two new faces together.", "The slab is bare and stoichiometric. A learned potential (PET-OMat) chose its cut and starting positions, from which r²SCAN relaxed it. A reconstruction may have been missed, and no other thickness was tried.", "The values leave out spin–orbit coupling."], "caution": "The crystal's structure or ground state is in some doubt; see the notes after the results.", "structure": {"cell": {"a": 6.729, "b": 3.488, "c": 8.297}, "sites": [["Ta", "4c", 0.039, 0.25, 0.1689], ["Ta", "4c", 0.1404, 0.25, 0.5628], ["Si", "4c", 0.2528, 0.25, 0.8582]], "relaxed_in": "r²SCAN", "starting_structure": "a calculated one from the Open Quantum Materials Database", "slab": {"atoms": 24, "thickness_A": 16.6, "surface_cell": {"a": 3.49, "b": 6.73, "gamma": 90.0}}}, "values": {"surface_energy_J_per_m2": 2.64, "work_function_eV": 4.43, "tensile_surface_stress_averaged_over_directions_N_per_m": 0.7, "outer_atoms_move_out_from_slab_middle_A": {"Ta": -0.38}}, "ground_state": {"method": "r²SCAN", "program": "dft", "energy_above_hull_meV_per_atom": 29, "magnetic_order": "none"}, "notes_on_the_results": {"notes": ["The remaining notes are on the crystal's structure and ground state.", "The crystal lies 29 meV per atom above another structure of this formula, one from the Materials Project in space group I4/mcm."]}, "run_times": {"this_property": ["The learned potential PET-OMat, first guess at the structure, which DFT may not use (12 atoms): 8 s on 4 vCPUs (AMD EPYC).", "The learned potential PET-OMat, screening and relaxations of candidate slabs, 3 runs (at most 112 atoms): from 30 s (1 face) to 2.2 min (14 faces) on 16 vCPUs, summing to 3.5 min.", "r²SCAN relaxation in a fixed cell, 4 runs (cell with vacuum): from 29 s (24 atoms, 55 k-points, 5 steps) to 1.8 min (60 atoms, 20 k-points, 6 steps) on 16 vCPUs (AMD EPYC), summing to 3.4 min.", "r²SCAN single point, 7 runs: from 12 s (12 atoms, 1,120 k-points) to 60 s (60 atoms, 42 k-points, cell with vacuum) on 16 vCPUs (AMD EPYC), summing to 3.1 min.", "Together these used 2.7 vCPU-hours.", "These runs were for 4 cuts of its faces together."]}}